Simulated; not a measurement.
{"film": "amorphous In–Zn oxide (In:Zn = 1:5)", "defect": "an oxygen vacancy", "method": "Plane-wave PAW DFT in VASP 6.6.1, with the potentials In_d, Ga_d_GW, Zn, O and H, at 450 eV, in a periodic amorphous cell of about 72 metal atoms, made self-consistent at the one k-point (¼, ¼, ¼). Each run begins with a rough one in PBEsol, which in a charged cell gives a BRMIX warning, as it starts from neutral atoms. Every run is a single point at a structure that r²SCAN relaxed in our DFT code, in a cell that a learned potential had quenched. A defect's structure is a minimum from a search about one site. It needn't be the lowest there, nor its charge the stable one. The cell has one defect for about 100 O, and a uniform background cancels any charge. Its O are matched to the perfect film's by the least movement, which also names any vacant site, and a distance from the defect is from the nearest of that site and its H. r²SCAN and LAK are meta-GGAs, and HSE06 is a screened hybrid. A shift is a core electron's binding energy, as XPS sees it, less its element's mean in the perfect cell. An initial-state shift has no hole, and is that of the depth of r²SCAN's 1s level, for the metals too. A shift with the hole comes from the cost in total energy of taking an electron from one atom's O 1s, In 3d, Ga 2p or Zn 2p shell and out of the cell, while the valence electrons relax, without spin, and the atoms and the other core electrons are held. That cost less the 1s level's depth is set against its mean over eight O, or two atoms of that metal, drawn at random from the perfect cell, and the difference is added to the initial-state shift. A defect's cell is aligned with the perfect one on the levels of the half of the atoms that lie furthest from the defect. The atoms described are any hydroxyl's O, the nearest metal to any H on metal and, where electrons are trapped, the nearby metal or pair of metals whose spheres gain most s electrons in r²SCAN. Beside an H, those must also match the metals that hold the electrons in our DFT code. If that leaves no O or no metal, the most changed one is added, which is that within 4 Å whose 1s level the defect moves most, up or down. In, Ga and Zn count as bonded to O within 2.65, 2.35 and 2.5 Å, and to H within 2.45, 2.2 and 2.25, and H to O within 1.3.", "film's_making": "The film is modelled by 6 cubic, periodic and stoichiometric cells of 150 atoms, with no surface and no hydrogen of their own. A learned potential cooled each from a melt, at 30 K/ps from 1,900 to 700 K, at no pressure. Most compositions were cooled more slowly, but those like this one then tend to crystallise. 2 more of this film's cells were dropped for beginning to crystallise. r²SCAN relaxed the cells to zero pressure, though a cube keeps a shear stress of about 1 GPa, and aged them: it put a vacancy (neutral, and +2) or a proton at each O, or a hydride beside each metal atom, relaxed, undid that and relaxed again, and kept any form that was over 0.04 eV lower with no O–O or metal–metal bond. A wider search can still find lower ones. A sputtered or ALD film isn't made so, and its structure may differ.", "known_errors": "An initial-state shift can have the wrong sign beside a defect: in our first 450 or so defects, r²SCAN's hole added 0.4 to 1.0 eV at a hydroxyl, and took 0.3 to 1.0 eV from a metal with trapped electrons, 0.2 ± 0.1 from a hydride's metal and 0.1 ± 0.2 from an O beside a vacancy. Beside a charged defect that was alone, with no free carriers, the shifts would be roughly 0.2 eV higher for each positive charge and lower for each negative one, which can be 100% of them, and that isn't added. The few drawn atoms leave the zero of the shifts with a hole unsure by about 0.04 eV, or 8% of a shift of 0.5 eV. In five defects' cells, a cutoff of 600 eV or four k-points moved r²SCAN's shifts by at most 0.01 eV, or 2% of their mean size. Between gases, such shifts were within about 5% of those of PySCF with all electrons, though each metal had only two or three gases. No larger cell was tried, and no second code has repeated a film.", "lab_check": "Against hydroxyls' measured O 1s shifts in eight crystalline hydroxides and oxyhydroxides, r²SCAN's were 14% (0.16 eV) off on average, mostly too small, which passes our bar of 25%. LAK's and HSE06's were 12% off. In amorphous InGaZnO₄, ZnGa₂O₄ and ZnAl₂O₄, seven separations of O 1s from a metal's line, less the same in that metal's own oxide, were 92% (0.23 eV) off in r²SCAN, which misses that bar, though the sources themselves scatter by 0.1 to 0.3 eV. The shifts of metal–metal bonds in GaSe and InSe had the right sign and were 33% too small, but are too few for a test. No shift at a vacancy or a hydride was checked.", "series": "XPS shifts: oxygen vacancies in amorphous In–Zn oxide (In:Zn = 1:5)", "cell": {"name": "cell 1, site 129", "atoms_with_no_defect": "In12 Zn60 O78", "side_Å": 12.31, "film's_density_g/cm³": 5.92}, "charge": "+2", "metals_about_the_vacant_site_in_the_perfect_film": "Zn4", "atoms_within_4_Å_of_the_defect_or_described_below,_by_their_numbers_in_this_cell,_xyz_in_Å": "the vacant site: 0.00 0.00 0.00; Zn 56: 1.89 -0.29 -0.74; O 146: 1.93 1.58 -0.08; Zn 20: -1.93 0.90 -1.34; O 93: 1.50 -2.07 -0.07; Zn 67: -0.32 -2.58 -0.29; Zn 46: 1.57 1.14 1.81; O 117: -1.84 1.29 1.69; O 73: 1.46 -0.31 -2.66; O 81: 1.98 -0.57 2.54; O 79: -0.95 1.86 -2.62; O 103: -2.11 -2.65 0.30; O 124: -2.78 -0.75 -1.90; O 91: -0.25 -2.53 2.47; Zn 51: 1.85 -2.59 1.81; Zn 30: -2.37 2.81 0.63; Zn 43: 2.25 2.31 -1.95; Zn 17: 0.21 0.70 -3.76; Zn 39: -1.01 1.91 3.26; Zn 21: 0.47 -1.23 3.70; O 75: -3.49 1.70 -0.65; O 125: -0.16 -3.32 -2.16; Zn 19: -2.21 -2.33 2.36", "about_this_form": ["The film doesn't go back once this defect is undone, so its changes include a lasting rearrangement."], "atoms": [{"line": "O 1s of atom 124", "is": "the most changed O within 4 Å", "neighbours_(and_how_many_O_each_metal_has)": "Zn at 1.89 Å (3 O), Zn at 1.94 Å (3 O), Zn at 1.99 Å (4 O), In at 2.23 Å (6 O)", "from_the_defect_Å": 3.45, "in_the_perfect_film": "Zn at 1.91 Å (4 O), Zn at 1.97 Å (4 O), Zn at 2.02 Å (4 O), In at 2.25 Å (6 O)", "moved_from_there_Å": 0.08, "initial-state_shift_in_r²SCAN_eV": 0.63, "of_which_the_change_from_the_perfect_film_eV": 0.62, "shift_with_the_hole_eV": {"r²SCAN": 0.67, "LAK": 0.68, "HSE06": 0.72}}, {"line": "Zn 2p of atom 20", "is": "the most changed metal within 4 Å", "neighbours": "O at 1.88, 1.88 and 1.94 Å; nearest metal Zn at 2.78 Å", "from_the_defect_Å": 2.52, "in_the_perfect_film": "O at 2.00, 2.00, 2.02 and 2.05 Å; nearest metal Zn at 2.76 Å", "moved_from_there_Å": 0.54, "initial-state_shift_in_r²SCAN_eV": 0.96, "of_which_the_change_from_the_perfect_film_eV": 0.89, "shift_with_the_hole_eV": {"r²SCAN": 0.89, "LAK": 0.89, "HSE06": 1.02}}], "other_atoms_within_4_Å": {"columns": "the atom (and its neighbours), its distance from the defect in Å, its initial-state shift in r²SCAN, and the change in that from the perfect film, in eV", "rows": ["Zn 56 (4 O, was 5 O) 2.05 0.54 0.39", "O 146 (Zn4, was Zn5) 2.49 1.08 0.48", "O 93 (Zn4, was Zn5) 2.55 0.49 0.29", "Zn 67 (3 O, was 4 O) 2.62 1.03 0.75", "Zn 46 (3 O, was 4 O) 2.65 1.25 0.82", "O 117 (Zn3) 2.81 -0.29 0.45", "O 73 (Zn4) 3.05 0.31 0.18", "O 81 (InZn3) 3.27 0.36 0.03", "O 79 (InZn3) 3.35 0.77 0.47", "O 103 (Zn4) 3.40 0.47 0.40", "O 91 (InZn3) 3.54 0.00 -0.21", "Zn 51 (5 O, was 4 O) 3.67 0.06 -0.21", "Zn 30 (4 O) 3.73 0.04 0.16", "Zn 43 (4 O) 3.77 1.18 0.23", "Zn 17 (4 O) 3.83 0.27 0.20", "Zn 39 (4 O) 3.91 -0.17 0.43", "Zn 21 (4 O) 3.92 0.08 -0.12", "O 75 (InZn3) 3.93 -0.24 0.32", "O 125 (Zn4) 3.97 0.38 0.50", "Zn 19 (4 O) 3.99 0.18 -0.01"]}, "initial-state_shifts_in_r²SCAN_of_the_cell's_77_O": {"mean_change_from_the_perfect_film_of_the_11_within_4_Å_eV": 0.32, "greatest_eV": {"here": 1.08, "at_the_same_sites_in_the_perfect_film": 1.0}, "number_over_+0.8_eV": {"here": 2, "at_the_same_sites_in_the_perfect_film": 1}}, "rough_addition_to_the_shifts_beside_the_defect_if_it_were_alone,_with_no_background_or_free_carriers,_as_a_point_charge_in_the_film's_calculated_static_permittivity_eV": 0.45, "mean_seconds_for_one_hole_on_16_vCPUs,_with_the_last_two_starting_from_r²SCAN's_orbitals": {"the start in PBEsol": 148, "r²SCAN": 220, "LAK": 378, "HSE06": 1718}, "run_times": ["r²SCAN ground state, with core levels and field gradients, in VASP, 2 runs (149 to 150 atoms): 479 s each on 16 vCPUs (AMD EPYC).", "single points with a core hole in r²SCAN, then LAK, then HSE06, in VASP, 2 runs (149 atoms): 2,233 to 2,696 s each on 16 vCPUs (AMD EPYC).", "LAK ground state, with core levels and field gradients, in VASP (149 atoms): 704 s on 16 vCPUs (Intel Xeon).", "HSE06 ground state, with core levels and field gradients, in VASP (149 atoms): 1,966 s on 16 vCPUs (AMD EPYC)."]}